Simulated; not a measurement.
{"fragment": "CO2", "formula": "CO2", "covered_by": "O*, 16 in the cell, or 15.0 a nm²", "face": "Rh(211)", "about": "Part of a network of reactions for the thermal atomic layer deposition of Rh on itself. The slab was cut from the crystal at rev-vdW-DF2's lattice (a = 3.811 Å), and is 8.4 Å thick, with its lowest 50% of atoms held. It has (111) terraces three atoms wide, between (100) steps. In rev-vdW-DF2's tests of this slab with Cl, CO and an adatom, a finer k-mesh than the energies' moved an energy of adsorption by up to 0.02 eV (1.3%), a wider cell (where the site was the same) by 0.006 eV (0.4%), and more held layers by 0.03 eV (1.7%), where the percentages are of those energies' mean size. The clean slab has no moment in rev-vdW-DF2, but r²SCAN+rVV10 has a magnetic state that is 2 meV an atom lower, which isn't used.", "method": "Plane-wave PAW DFT in our DFT code. rev-vdW-DF2 made the structures and vibrations, from starts that learned potentials proposed, and r²SCAN+rVV10, optB88-vdW and RPBE are single points on those structures. optB88-vdW is close kin to rev-vdW-DF2, so their agreement shows little. RPBE has no dispersion, so it binds large fragments too weakly, to the slab and to each other. A star marks what is adsorbed. Energies are electronic, with no zero-point energy unless they say so. PET-MAD ran with D3 dispersion. The slab is Rh72, with its lowest 36 atoms held, in a cell of 1.07 nm² by 25 Å, with a dipole correction. Its k-mesh is 2×2 shifted for structures and 3×3 for energies, which are extrapolated from a Gaussian smearing of 0.2 eV. Each energy had a search for lower electronic states. rev-vdW-DF2's also tested for a magnet, and the other methods have spin only where it found one. In a bond or a structure the slab's atoms are marked (s) and the layer's (l), and z is from the slab's highest atom under the layer alone. Atoms count as bonded within 1.22 times the sum of their covalent radii plus 0.1 Å, and hollows of different stacking aren't told apart. Wavenumbers are with the slab held still, so by the reduced mass the stretch of a bond to one of its atoms is too low, by up to about half where that atom is much the lighter. The layer is held still too, so the stretch of a heavy atom's bond to one of its light atoms can be several times too low. The layer's copies are spectators, and whatever the equation names is added to them. Every structure has that same count, which stay whole on the slab but are arranged anew, and its energy is taken against the layer alone, as its own search arranged it, which needn't be the lowest way. What is added can squeeze the spectators into the rest of a small cell, which can cost more than on a wide face at this coverage. Only a metal atom that is added, bare or in a complex, may bond to spectators, and not if one of its ligands is their like. Any other bond to one counts as another species, and so as another step. Whether such a layer would form, or last at a process's temperature, isn't tested here.", "the_layer_alone_in_rev-vdW-DF2": {"copies_by_their_bonds": {"O to 3 Rh": 10, "O to 2 Rh": 4, "O to 4 Rh": 2}}, "known_errors": ["Against 9 binding energies of H, O and small molecules on Ru, Rh and Ir, derived from measurements, the mean absolute error was 0.33 eV (29% of the mean size) in rev-vdW-DF2, 0.49 (43%) in r²SCAN+rVV10, 0.33 (29%) in optB88-vdW and 0.29 (25%) in RPBE. In rev-vdW-DF2, all of them were too strong. RPBE's error is mostly that of NH₃ and two alkanes, which it binds too weakly or not at all. In rev-vdW-DF2, 7 differences between them of over 0.2 eV (0.61 on average) were 25% off, and 100% had the right sign. So rev-vdW-DF2 missed our pass mark (0.2 eV and 25%, with differences under 50% off and 85% right in sign). Trends between faces are barely tested. No measured case had a halogen, a precursor or a large ligand, or was on Mo or a compound.", "That check is of clean faces. Among spectators only two values were checked, water's binding among O on Ru and CO's barrier to burning among O on Rh (with 0.44 of a layer, against the measured 0.5), and the mean absolute error was 0.18 eV (20% of the mean size) in rev-vdW-DF2, 0.33 (37%) in r²SCAN+rVV10, 0.18 (21%) in optB88-vdW and 0.27 (30%) in RPBE. These are too few for a pass.", "A lower arrangement may exist. A fragment that is no step's reactant has seldom had such a start.", "Of 161 random states and tops on covered faces, a search twice as long from another seed found one lower by over 0.1 eV for 29 (18%), by 1.12 eV at most, and only a higher one for 25. It found one for 1 of the 2 that had none.", "In 14 random cases with no spin in the narrower cells, VASP's r²SCAN+rVV10 gave the saddles' heights over their two ends within 0.008 eV of this program's on average (1.0% of their mean size), and 0.04 eV at worst."], "search": "The learned potential PET-MAD relaxed 124 starts, and then 64 changes to the lowest. Some were set aside, as two spectators came within bonding distance (16 starts); one of the slab's atoms left its site (16 starts); it bonded to a spectator (3 starts); a spectator rose out of contact with the slab (1 start). Another learned potential relaxed the lowest again. DFT relaxed 5 of the proposed structures.", "reaction": "CO2(g) → CO2*", "its_energy_eV": {"covered": {"rev-vdW-DF2": -0.23, "r²SCAN+rVV10": -0.3, "optB88-vdW": -0.32, "RPBE": 0.09, "range": "0.41 eV, 174% of their mean size (0.09 eV without RPBE)", "signs": "differ, but only by RPBE's"}, "clean": {"rev-vdW-DF2": -0.69, "r²SCAN+rVV10": -1.05, "optB88-vdW": -0.61, "RPBE": 0.37}}, "rise_from_the_clean_face_eV": {"rev-vdW-DF2": 0.46, "r²SCAN+rVV10": 0.74, "optB88-vdW": 0.29, "RPBE": -0.28, "range": "1.02 eV, 231% of their mean size (0.45 eV without RPBE)", "signs": "differ, but only by RPBE's"}, "in_rev-vdW-DF2": {"bonded": "it lies clear of the slab", "bonded_on_the_clean_face": "O to 1 Rh; C to 3 Rh; O to 2 Rh", "bonds_to_the_slab_Å": "none, and the nearest contact is 3.89 Å", "own_bonds_Å": {"O1–C2": 1.17, "C2–O3": 1.17}, "bader_charge_e": -0.0, "bader_charges_e": {"O1": -1.09, "C2": 2.17, "O3": -1.09}, "work_function_eV": {"the_layer_alone": 6.7, "with_it": 6.7}, "wavenumbers_cm-1": "28 43 56 62 74 628 634 1317 2334", "to_the_nearest_spectators_Å": ["C2–O(l) 2.92", "C2–O(l) 2.99", "O3–O(l) 3.06"], "structure_Å": "O1 0.00 0.00 2.67; C2 0.59 -1.01 2.59; O3 1.19 -2.01 2.52; O(l) -1.50 -2.19 0.92; O(l) 2.01 0.18 0.25; O(l) 1.06 -3.02 -0.36"}, "notes": ["CO2* is bound differently on the clean face (O to 1 Rh; C to 3 Rh; O to 2 Rh), so the two faces' values are of unlike states."], "notes_on_the_results": {"doubts": ["CO2*, with the layer, moves an atom of the slab by about 0.76 Å, so it doesn't simply lie on the face as that was cut."]}, "run_times": ["a search for a fragment's layers with the learned potential PET-MAD (97 atoms): 5,657 s on 16 vCPUs (AMD EPYC).", "anneals by molecular dynamics, and relaxations with a learned potential, and not DFT (88 atoms): 49 s on one shared H100.", "relaxations with a learned potential, and not DFT, 2 runs (88 to 91 atoms): 1 to 2 s each on one shared H100.", "rev-vdW-DF2 relaxation of a slab in our DFT code, 9 runs (88 to 91 atoms): 73 to 339 s each on 16 vCPUs (AMD EPYC, Intel Xeon).", "rev-vdW-DF2 single point on a slab in our DFT code, with a search for lower electronic states, 3 runs (88 to 91 atoms): 33 to 1,116 s each on 16 vCPUs (AMD EPYC, Intel Xeon).", "a search for a fragment's poses with the learned potential PET-MAD (75 atoms): 389 s on 16 vCPUs (AMD EPYC).", "a search for a fragment's poses among spectators with the learned potential PET-MAD (91 atoms): 627 s on 16 vCPUs (Intel Xeon).", "r²SCAN+rVV10 single point on a slab in our DFT code, with a search for lower electronic states, 2 runs (88 to 91 atoms): 274 to 369 s each on 16 vCPUs (AMD EPYC, Intel Xeon).", "optB88-vdW single point on a slab in our DFT code, with a search for lower electronic states, 2 runs (88 to 91 atoms): 50 to 73 s each on 16 vCPUs (AMD EPYC).", "RPBE single point on a slab in our DFT code, with a search for lower electronic states, 2 runs (88 to 91 atoms): 64 to 72 s each on 16 vCPUs (AMD EPYC).", "rev-vdW-DF2 force constants of an adsorbate by finite differences in our DFT code (91 atoms): 776 s on 16 vCPUs (Intel Xeon)."]}